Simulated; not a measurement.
{"formula": "KAcSnO4", "space_group": "I4mm", "property": "relaxed structure and formation energy", "method": {"name": "r²SCAN", "program": "dft", "known_error": "On oxides and halides in our tests, it missed measured formation enthalpies by 0.07 eV per atom and volumes by 1% on average."}, "notes": ["A learned potential took the relaxation's first steps, and DFT finished it. No distortion of lower symmetry was looked for, except any that an order of spins or orbitals brings, so the crystal may be unstable against one.", "The values with spin–orbit coupling rest on a further run, with no atom moved. All the others leave it out.", "The hull is built from a list of measured and predicted phases of these elements, in the same method. Most of those were relaxed by a learned potential and then loosely by DFT, which in a few left the potential's cell as it was.", "A label such as O1 counts that element's sites, in the structure's order.", "The formation energy is relative to bcc K, fcc Ac, grey Sn and O₂ molecules.", "Our list of phases has no other structure of this formula, so none was compared.", "Actinium has no stable isotope, so this crystal is radioactive.", "The gap in r²SCAN is typically 20 to 30% too narrow, by our tests."], "values": {"formation_energy_eV_per_atom": -2.506, "energy_above_hull_meV_per_atom": 1, "cohesive_energy_eV_per_atom": 5.22, "band_gap_eV": 3.64, "gap_is_direct": false, "least_direct_gap_eV": 3.93, "density_g_per_cm3": 6.92, "volume_Å3_per_atom": 15.4, "magnetic_order": "none", "formation_energy_with_spin_orbit_eV_per_atom": -2.5, "band_gap_with_spin_orbit_eV": 3.56, "least_direct_gap_with_spin_orbit_eV": 3.85, "dimensions_of_bonding": 3, "is_polar": true, "nearest_neighbours_Å": {"Sn–O": 2.01, "Ac–O": 2.41, "K–O": 2.57}, "neighbours": {"K": "9 O (1 at 2.57, 4 at 2.89 and 4 at 2.90 Å)", "Ac": "9 O (1 at 2.41, 4 at 2.70 and 4 at 2.89 Å)", "Sn": "6 O (1 at 2.01, 4 at 2.06 and 1 at 2.13 Å) [SnO₆ octahedron, angles 82 to 98°]", "O1": "1 Sn at 2.01 Å, 1 Ac at 2.41 Å and 4 K at 2.90 Å", "O2": "1 Sn at 2.13 Å, 1 K at 2.57 Å and 4 Ac at 2.89 Å", "O3": "2 Sn at 2.06 Å (164° apart), 2 Ac at 2.70 Å and 2 K at 2.89 Å"}, "shortest_distances_of_other_pairs_Å": {"K–Sn": 3.39, "Ac–Sn": 3.53, "K–Ac": 3.81}, "lowest_mixture_of_other_formulas": [{"formula": "KAcSn2O6", "space_group": "P4/mmm", "share_of_atoms": 0.612, "formation_energy_eV_per_atom": -2.392, "structure_is_from": "our own calculations"}, {"formula": "Ac2O3", "space_group": "P-3m1", "share_of_atoms": 0.204, "formation_energy_eV_per_atom": -3.6, "structure_is_from": "the Materials Project"}, {"formula": "K4SnO4", "space_group": "P-1", "share_of_atoms": 0.184, "formation_energy_eV_per_atom": -1.675, "structure_is_from": "the Materials Project"}], "energy_above_that_mixture_meV_per_atom": 1}, "structure": {"cell": {"a": 4.083, "c": 12.929}, "sites": [["K", "2a", 0, 0, 0], ["Ac", "2a", 0, 0, 0.2944], ["Sn", "2a", 0, 0, 0.6368], ["O", "2a", 0, 0, 0.481], ["O", "2a", 0, 0, 0.8015], ["O", "4b", 0, 0.5, 0.1583]], "relaxed_in": "r²SCAN", "before_relaxation": {"source": "a calculated one from the Alexandria database", "space_group": "I4mm", "cell": {"a": 4.14, "c": 12.99}, "sites": [["K", "2a", 0, 0, 0], ["Ac", "2a", 0, 0, 0.2946], ["Sn", "2a", 0, 0, 0.6379], ["O", "2a", 0, 0, 0.4806], ["O", "2a", 0, 0, 0.8029], ["O", "4b", 0, 0.5, 0.1609]]}}, "notes_on_the_results": {"notes": ["Through its 9 O, Ac shares faces with 4 Ac and 4 Sn, and corners with 4 Ac and 1 Sn. Through its 6 O, Sn shares faces with 4 Ac, and corners with 1 Ac and 4 Sn (Sn–O–Sn 164°). That count leaves out K.", "The relaxed crystal is itself among the listed phases, one from Alexandria.", "No moments survive from a start with parallel spins.", "The band gap is indirect, from a point near k = (0.38, 0, 0) to Γ. The least direct gap lies at Γ. Here k is in the reciprocal axes of the conventional cell."]}, "run_times": {"relaxation_and_ground_state": ["The learned potential PET-MAD, first guess at the structure, which DFT may not use (7 atoms): 14 s on 4 vCPUs (AMD EPYC).", "r²SCAN single point, 3 runs (7 atoms): from 7 s (75 k-points) to 27 s (100 k-points, spin-polarised) on 4 vCPUs (Intel Xeon), summing to 52 s.", "r²SCAN relaxation (7 atoms, 100 k-points, 7 steps): 47 s on 4 vCPUs (Intel Xeon).", "r²SCAN single point with band energies, 2 runs (7 atoms, 100 k-points): 12 s (bands at 21 k-points) and 17 s (bands at 61 k-points) on 4 vCPUs (Intel Xeon).", "r²SCAN+SOC single point with band energies (7 atoms, 75 k-points, bands at 10 k-points): 31 s on 4 vCPUs (Intel Xeon).", "Together these used 12 vCPU-minutes."]}}